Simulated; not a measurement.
{"formula": "BeZnGe2As4", "space_group": "I-4", "property": "point defect", "of": {"defect": "Zn vacancy"}, "method": {"name": "HSE06 supercell at one k-point, with the atoms held where r²SCAN left them after a search in PBEsol, and corrected for its size", "program": "VASP 6.6.1, with our DFT code for the band gap and the permittivities, and pydefect 0.10.1 for the correction"}, "notes": ["Charges from +2 to −2 were calculated, in a supercell of 48 atoms whose images lie 10.3 Å apart. There, at one mean-value k-point, away from Γ, VASP relaxed 16 defect structures with PBEsol, and then, with r²SCAN, the best at each charge that the defect held. A relaxation stops, often at its first step in the second functional, once it is predicted to gain under 4 meV more in the first or 8 meV in the second, and that gain is counted. One that runs out of steps may have up to 50 meV left. The size correction (after Kumagai and Oba) uses a static permittivity of 13.4 to 13.7 by axis.", "At a charge of 0 or above, the vacancy's holes can bond the anions around it in many ways. So further starting structures brought those anions together, or moved one towards the empty site. The most promising new structures, if any, were also relaxed in r²SCAN, and count where it finds them clearly lower. A still lower one isn't ruled out."], "caution": "Some of these results are doubtful; see the notes after them.", "structure": {"cell": {"a": 5.53, "c": 11.049}, "sites": [["Be", "2a", 0, 0, 0], ["Zn", "2c", 0, 0.5, 0.25], ["Ge", "2b", 0, 0, 0.5], ["Ge", "2d", 0, 0.5, 0.75], ["As", "8g", 0.2363, 0.2369, 0.12]], "relaxed_in": "r²SCAN", "starting_structure": "a calculated one from the Open Quantum Materials Database"}, "values": {"host_band_gap_eV": 1.3}, "ground_state": {"method": "r²SCAN", "program": "our DFT code", "energy_above_hull_meV_per_atom": 9, "magnetic_order": "none"}, "notes_on_the_results": {"notes": ["VASP then ran HSE06 on four of the defect's structures and on the perfect cell, with the atoms held. Those are the states that were stable in r²SCAN or might become so, and the hybrid hasn't tested any other charge. The valence-band top is the perfect cell's highest level, moved by r²SCAN's step from its k-point to the true top, and the gap of 1.3 eV is HSE06's by our DFT code.", "A carrier is widely spread in the hybrid. In so small a cell its exchange with itself and the size correction then make its level too deep, so that isn't settled. In our tests such acceptors came out 0.15 to 0.35 eV deeper than measured.", "A charge of +2 isn't counted, since its last carriers are probably the band's own, which only so small a cell holds near the defect.", "As the Fermi level rises through the gap, the defect's charge seems to go from +2 to −1, then −2. (+2/−1) isn't settled: at a charge of 0, a further hole may well be held like the one before it, but this method can't show by how much. The charge of +2 may not be stable at all, since the state at a charge of 0 may lie lower. (−1/−2) isn't settled, and came out 0.53 eV above the valence-band top and 0.77 eV below the conduction-band bottom.", "Counting from the valence-band top, the study from r²SCAN's energies, in the same gap, has (0/−1) shallow, about 0.026 eV from the valence-band top by a hydrogen-like model; (−1/−2) shallow, about 0.1 eV from the valence-band top by a hydrogen-like model.", "At a charge of −2, its 4 nearest As (at first 2.43 Å away) move about 0.25 Å inwards. At a charge of −1, with one unpaired electron, its 4 nearest As (at first 2.43 Å away) move about 0.3 Å inwards. At a charge of +2, one As atom nearby moves 2.2 Å, into the empty site, and then has 3 As at 2.50 Å.", "At a charge of +2 and −1 a carrier has a wide orbital, which in so small a cell gains up to 0.13 eV too much by exchange with itself, so it may be bound that much less.", "These further numbers aren't settled. By HSE06's own states, at +2, 0, −1 and −2, (0/−1) lies 0.27 eV inside the valence band, and (+2/−1) lies 0.05 eV above the valence-band top. The energy of so spread a hole depends on the cell. At its one k-point, the perfect crystal's highest filled level lies 0.20 eV below the valence-band top, and the hole gains up to 0.13 eV by exchange with itself.", "At a charge of +2 it has in effect become As on Zn's site beside a vacancy of As. No barrier to that change was calculated, so a plain vacancy may persist, with other levels. Only the nearest neighbours are listed, so longer bonds may be left out.", "The remaining notes are on the crystal's structure and ground state.", "At its size, the gap in r²SCAN is typically 20 to 40% too narrow, by our tests, and can be under half the real one."], "on_the_method": {"known_error": "This sort of defect wasn't checked systematically, but donors' levels deeper than 0.1 eV were 0.3 eV from measured ones on average, and anion vacancies' 0.5 eV."}}, "run_times": {"this_property": ["Our DFT code, r²SCAN single point (8 atoms, 4×4×4 k-mesh): 8 s on 4 vCPUs (AMD EPYC).", "Our DFT code, HSE06 single point with band energies (8 atoms, 5×5×5 k-mesh, bands at 3 k-points): 98 s on 16 vCPUs (AMD EPYC).", "Our DFT code, r²SCAN single point with band energies (8 atoms, 128 k-points, bands at 4 k-points): 11 s on 4 vCPUs (AMD EPYC).", "Our DFT code, r²SCAN DFPT Γ-point phonons, permittivity and Born charges with their ground state (8 atoms, 128 k-points, 432-point k-mesh for the density and further k-points of its own for the field's response): 2.1 min on 16 vCPUs (AMD EPYC).", "pydefect, finite-size charge corrections, 16 runs: 2 to 3 s each on 4 vCPUs (AMD EPYC), summing to 36 s.", "Its runs, timed or not, include those on the perfect crystal, and the semilocal search for the defect's structures."]}}